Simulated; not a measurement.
{"formula": "TlBaNpS4", "space_group": "I4mm", "property": "orbital make-up of the electronic states", "method": {"name": "r²SCAN+rVV10, with Löwdin's projections of the states", "program": "our DFT code", "known_error": "In our tests on 61 crystals, our DFT code and VASP agreed within 0.05 eV on a centre and 1 point on a share nine times in ten, but another choice of orbitals often changes a share by 10 to 60% of itself, and typically moves a centre by 0.1 eV, or by 0.3 for an early metal's d and 0.7 for a metal's p."}, "notes": ["Our DFT code projects the states on free atoms' orbitals, made orthogonal by Löwdin's method, and our own script averages over energy, so counts and shares are approximate.", "A shell's centre is the mean energy of the middle 80% of its filled states, over all its element's atoms, and its marks are the means around their 10% and 90% points. Its count includes its share of the bonds, so a formally empty shell has one too.", "In reality the 5f states of Np are much changed by spin–orbit coupling and by correlation, which are left out, so their figures are only a rough guide.", "The shares of the highest filled and the lowest empty state are means over any states that are degenerate with them. Those within 0.3 eV can differ, since a flatter band nearby can outweigh that state.", "The rest of the states lies in shells that aren't named, such as most elements' outer s, or in no orbital, as between the atoms. Most metals' empty p shells aren't projected on, so their neighbours' counts and shares take in part of that weight.", "The empty d shell of Ba is projected on for the shares, and not for the counts.", "The d shells of Ba and Np are wide enough to take in part of the neighbours' states, so their weight in the filled states can be too high.", "These states are calculated without spin–orbit coupling, which would split Ba 5p and Tl 6p.", "The remaining notes are on the crystal's structure and ground state.", "A partly filled 5f shell has several states in r²SCAN, and a calculation can end in one that is up to 0.1 eV per atom above the lowest, with another gap and another ranking of the magnetic orders.", "The ground state's moments on neptunium are the spins alone, without the orbital moments that spin–orbit coupling brings. The real moments on neptunium, and their order, may be quite different, or they may vanish.", "r²SCAN puts the filled 5f levels of neptunium too high and the empty ones too low, so the real gap may be much wider than r²SCAN's.", "The ground state's two gaps alone don't show whether spin–orbit coupling has inverted the bands.", "With spin–orbit coupling a gap in r²SCAN+rVV10 is usually too narrow, unless the bands are inverted, so it needn't be nearer the real one than the gap without.", "r²SCAN+rVV10 can choose the wrong magnetic order, or give one to a crystal that really has none."], "caution": "The crystal's structure or ground state is in some doubt; see the notes after the results.", "values": {"filled_shells": {"Tl 6s": {"electrons_per_atom": 1.9, "centre_eV": -4.2, "lower_mark_eV": -5.2, "upper_mark_eV": -1.1}, "Tl 6p": {"electrons_per_atom": 0.8, "centre_eV": null, "lower_mark_eV": null, "upper_mark_eV": -1.3}, "Ba 5p": {"electrons_per_atom": 6.0, "centre_eV": -12.78, "lower_mark_eV": -13.2, "upper_mark_eV": -11.7}, "Np 6d": {"electrons_per_atom": 2.7, "centre_eV": null, "lower_mark_eV": null, "upper_mark_eV": -1.9}, "Np 5f": {"electrons_per_atom": 3.9, "centre_eV": -1.22, "lower_mark_eV": -2.4, "upper_mark_eV": -0.3}, "S 3p": {"electrons_per_atom": 4.6, "centre_eV": -2.03, "lower_mark_eV": -3.6, "upper_mark_eV": -0.8}}, "shares_within_0.3_eV_of_the_valence_band_top_percent": {"Np 5f": 59, "S 3p": 35, "Ba 5d": 2, "Np 6d": 1, "the rest": 2}, "shares_within_0.3_eV_of_the_conduction_band_bottom_percent": {"Np 5f": 74, "S 3p": 18, "Ba 5d": 2, "Tl 6p": 2, "Np 6d": 1, "the rest": 3}, "shares_of_the_highest_filled_state_percent": {"Np 5f": 61, "S 3p": 34, "Ba 5d": 2, "Np 6d": 1, "Tl 6p": 1, "the rest": 2}, "shares_of_the_lowest_empty_state_percent": {"Np 5f": 68, "S 3p": 22, "Tl 6p": 3, "Ba 5d": 2, "Tl 6s": 1, "the rest": 3}}, "structure": {"cell": {"a": 5.187, "c": 15.464}, "sites": [["Tl", "2a", 0, 0, 0], ["Ba", "2a", 0, 0, 0.2785], ["Np", "2a", 0, 0, 0.639], ["S", "2a", 0, 0, 0.4782], ["S", "2a", 0, 0, 0.8037], ["S", "4b", 0, 0.5, 0.1473]], "relaxed_in": "r²SCAN+rVV10", "starting_structure": "a calculated one from the Alexandria database"}, "ground_state": {"method": "r²SCAN+rVV10", "program": "our DFT code", "energy_above_hull_meV_per_atom": 151, "magnetic_order": "antiferromagnetic", "kind_of_order_is_decided_in_this_method": false}, "notes_on_the_results": {"notes": ["Part of Tl 6p lies far down, among the s bands, which pull its lower mark down to −11.8 eV, and can pull its centre too, which comes out at −3.71 eV, so neither is given as a value.", "Part of Np 6d lies far down, among the s bands, which pull its lower mark down to −12.1 eV, and can pull its centre too, which comes out at −4.79 eV, so neither is given as a value.", "Energies are from the valence-band top, and states are counted down to −12 eV, or −17 for Tl 6s, Tl 6p, Ba 5p, Np 6d and S 3p. A shell may have gaps between its marks, so its centre is a mean and needn't be a level. Weight in a distant band can pull a mark far out, and the centre too.", "The highest energy at which Ba 5p holds most of the states is −12.66 eV, and the next band begins 0.15 eV above that.", "The remaining notes are on the crystal's structure and ground state.", "The magnetic order is undecided, since the states that were compared may fill their orbitals differently.", "In its magnetic order, a distortion strains the crystal by up to 0.5% and shifts atoms by up to 0.03 Å, which is averaged out in the structure that is given."]}, "run_times": {"this_property": ["Our DFT code, r²SCAN+rVV10 single point with density of states, 2 runs (14 atoms, 108 k-points, 726-point k-mesh for the density of states, spin-polarised): 1.7 to 6.6 min each on 16 vCPUs.", "Of these, the runs added for the analysis of the shells (methods run: r²SCAN+rVV10) used 28 vCPU-minutes.", "Of these, the runs added for the analysis of the band edges (methods run: r²SCAN+rVV10) used 1.8 vCPU-hours.", "A calculation may also rest on runs that weren't added for it."]}}